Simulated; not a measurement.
{"material": "amorphous In₅₈Ga₂₄Mg₁₈ oxide", "nominal_atomic_percent": {"Ga": 9.96, "In": 24.07, "Mg": 7.47, "O": 58.51}, "how_its_cells_were_made": "The learned potential PET-MAD-S 1.6 cooled 6 melts of about 100 atoms (starting temperature 3200 to 4100 K) at 71 to 680 K/ps, with its pressure corrected to DFT's, to 45% of their starting temperature, and then to 300 K in a few ps. VASP, in r²SCAN+rVV10 without spin, then relaxed each glass's atoms and volume at 0 K. Springs kept the hot anions from pairing. So fast a quench leaves more disorder than a real glass has, and the composition may really crystallise or unmix.", "cell": "Number 3 of 6. One cell's values scatter about the glass's.", "atoms_in_the_cell": {"Ga": 10, "In": 24, "Mg": 7, "O": 58}, "structure": {"method": "A learned potential's quench, last relaxed in r²SCAN+rVV10 by our DFT code.", "cubic_cell_side_angstrom": 10.737, "positions_angstrom": {"Ga": [[8.16, 9.75, 10.28], [0.18, 3.36, 2.0], [3.19, 7.44, 0.79], [0.44, 3.37, 7.4], [7.88, 4.71, 3.26], [5.3, 2.16, 0.48], [1.9, 3.16, 4.49], [5.07, 4.12, 5.33], [4.36, 8.3, 6.35], [8.49, 1.73, 7.52]], "In": [[8.1, 1.36, 2.08], [7.51, 9.48, 6.94], [5.48, 9.87, 1.9], [2.39, 0.32, 6.68], [5.79, 5.04, 0.53], [2.2, 7.85, 8.62], [3.2, 4.16, 2.13], [2.4, 0.53, 1.63], [8.74, 2.93, 10.14], [7.73, 6.59, 5.74], [2.61, 2.41, 9.43], [3.88, 5.23, 8.44], [0.94, 5.09, 9.98], [9.46, 7.31, 8.74], [8.66, 6.33, 0.82], [5.49, 2.05, 7.5], [5.23, 6.78, 3.39], [0.08, 6.29, 3.29], [0.22, 0.14, 9.1], [5.82, 8.06, 9.39], [8.3, 9.06, 3.25], [0.44, 8.63, 1.03], [0.07, 8.59, 6.22], [4.25, 0.91, 4.23]], "Mg": [[3.59, 10.28, 9.69], [2.36, 6.0, 5.46], [7.23, 1.44, 4.67], [9.83, 3.57, 4.85], [6.98, 4.84, 8.45], [0.03, 0.45, 3.89], [2.25, 8.74, 3.82]], "O": [[6.09, 0.77, 3.16], [9.4, 9.2, 7.72], [1.13, 1.69, 7.91], [6.84, 9.89, 9.0], [4.86, 8.35, 0.54], [6.33, 5.35, 4.62], [6.18, 7.9, 6.65], [3.56, 10.04, 2.92], [8.8, 0.28, 3.81], [10.23, 3.94, 8.97], [0.26, 2.4, 3.69], [7.1, 1.98, 0.38], [3.3, 6.73, 7.07], [3.5, 4.53, 4.49], [1.62, 3.62, 0.63], [7.87, 7.77, 10.18], [9.65, 2.58, 6.47], [8.69, 8.41, 5.27], [8.21, 6.06, 7.62], [9.8, 2.18, 1.08], [2.74, 6.26, 10.04], [4.44, 0.55, 0.53], [6.32, 8.5, 3.32], [8.09, 2.96, 3.68], [3.76, 7.53, 4.66], [3.88, 1.06, 8.29], [1.35, 4.59, 3.08], [4.13, 8.82, 8.38], [9.09, 5.45, 4.53], [0.75, 10.23, 2.35], [5.18, 3.49, 1.79], [1.89, 0.73, 10.36], [7.28, 0.74, 6.53], [1.42, 9.66, 7.88], [5.23, 4.26, 7.17], [4.52, 3.33, 9.91], [7.0, 5.88, 2.12], [5.57, 5.99, 9.39], [1.0, 7.32, 4.81], [9.63, 4.83, 2.04], [7.65, 10.07, 1.31], [5.57, 2.35, 5.36], [7.73, 4.78, 10.38], [2.09, 4.15, 8.39], [1.82, 7.46, 2.14], [4.12, 10.11, 5.84], [7.26, 2.88, 8.29], [2.84, 1.92, 5.48], [2.9, 2.17, 2.85], [0.5, 7.01, 7.72], [2.26, 8.85, 10.57], [0.94, 4.21, 5.78], [9.99, 9.55, 10.36], [10.5, 6.7, 10.53], [1.08, 10.1, 5.16], [9.57, 7.72, 2.26], [4.18, 6.02, 1.71], [9.09, 1.05, 9.1]]}}, "density": {"method": "The volume that VASP's r²SCAN+rVV10 gave after the learned potential's quench.", "known_error": "It was 4% from the measured density (root mean square) in 45 oxide glasses and dense films.", "g_per_cm3": 6.1}, "thermal_conductivity": {"method": "Calculated by the harmonic theory of Allen and Feldman, in r²SCAN+rVV10 without spin, by our plane-wave PAW DFT code. That relaxed the cell's atoms again at its volume, to 0.003 eV/Å, and found its force constants by perturbation theory, at 500 eV and Γ. They were interpolated to 4×4×4 wavevectors, with the long-ranged forces of the Born charges. A mode's diffusivity sums its couplings to the others by the heat flux, and we gave that sum's delta function a Gaussian's standard deviation of 1.1 meV, which is four spacings of the lower half of the modes. The modes have Bose–Einstein statistics, and the structure is frozen at every temperature. Anharmonicity, the long free paths of sound waves, any electrons' heat and a film's interfaces are left out.", "known_error": "It usually reads low, and it failed its check on films. For about 55 bulk oxide glasses at room temperature, it gave a median 0.8 of the measured value, and 0.65 to 1.1 for eight in ten. About a quarter of those were measured as diffusivities, which we multiplied by our own heat capacities. For 19 oxide and nitride films the median was 0.8 too, but that range was 0.5 to 1.6, and it predicted the changes between one laboratory's films no better than assuming none. In–Zn and In–Ga–Zn oxides read 0.45 to 0.75, and no oxide of Hf or Zr could be checked. Other temperatures are nearly unchecked, and the cold values can be much lower still, as Si₃N₄'s was at 100 K.", "cautions": ["Some of these results are doubtful; see the notes after them."], "at_300_k_w_per_m_k": 0.797, "along_x_y_and_z_at_300_k_w_per_m_k": [0.812, 0.767, 0.812], "by_temperature_w_per_m_k": {"100 K": 0.42, "150 K": 0.567, "200 K": 0.673, "250 K": 0.746, "300 K": 0.797, "400 K": 0.858, "500 K": 0.892, "600 K": 0.911}, "notes_on_the_results": {"cautions": ["In this cell, the Bragg reflections are near or over our limit for a glass, so there may be some crystalline order."]}}, "dielectric_response": {"method": "Perturbation theory in r²SCAN+rVV10 by our DFT code, on a shifted 2×2×2 mesh, with the ions' part from the harmonic modes at Γ. One soft mode can dominate that part in a cell.", "known_error": "These weren't themselves checked against measurements. In 356 oxide cells both constants were a median 2% above those of a method in VASP, whose static constant erred by about 25% against measured oxides. That one was 1.6 to 1.8 times too high for five of nine films with much La or Zr, and only 0.4 to 0.6 of the four highest measured constants, those of Nb₂O₅, SrTa₂O₆, LaLuO₃ and a bismuth borate.", "electronic_dielectric_constant": 4.02, "static_dielectric_constant": 14.6, "mean_born_charges_e": {"Ga": 2.95, "In": 3.19, "Mg": 2.1, "O": -2.08}}, "notes_on_the_results": {"remarks": ["1 of the 6 melts showed Bragg peaks at first, and ended amorphous only when cooled again, faster."]}, "run_times": ["r²SCAN+rVV10 relaxation, perturbation theory with a field and Allen–Feldman sums in our DFT code (99 atoms): 580 s on 16 vCPUs (AMD EPYC)."]}